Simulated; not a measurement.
{"series": "ZrO2 with 2 X on cation sites and 2 Ta on cation sites, in a cell of 32 formula units, as a (001) film at +2% strain", "what_changes": "the element X", "about": "These values are gathered from the members' own records, and the series may have further members that aren't given here. A pair of members is compared in the methods that have both. The methods disagree on it if two put it in opposite orders, each by more than any stated margin, and it's otherwise too close to tell if one is within that margin. Signs are counted likewise. A percentage is null where the mean size is within the margin. Agreement between methods doesn't show that they're right.", "quantities": [{"quantity": "the monoclinic (P2₁/c) phase's energy over that of the polar phase in the film's named orientation, in meV per formula unit"}, {"quantity": "the best-oriented polar phase's energy over that of the polar phase in the film's named orientation, in meV per formula unit"}, {"quantity": "the polar phase's gap, in eV", "methods_and_checks": ["DFT, from structures that the learned potential PET-MAD proposed. Each semilocal functional has its own relaxations, and any other method is a single point on those of r²SCAN+rVV10. A film is a bulk cell, strained from its own composition's stress-free polar phase. The gap counts a defect's level. The nearest checks against measurements follow. The HSE06 gap, against a film of Hf0.5Zr0.5O2: 6% too high on 1 value (mark 10%). This met our marks."]}, {"quantity": "the barrier to uniform reversal by the tetragonal structure, in meV per formula unit"}, {"quantity": "the barrier to uniform reversal across the cation planes, in meV per formula unit"}, {"quantity": "the barrier on the lowest free path found, in meV per formula unit"}, {"quantity": "the polarisation that reverses by the tetragonal structure, in μC/cm²", "methods_and_checks": ["DFT, from structures that the learned potential PET-MAD proposed. Each semilocal functional has its own relaxations, and any other method is a single point on those of r²SCAN+rVV10. A film is a bulk cell, strained from its own composition's stress-free polar phase. The nearest checks against measurements follow, for r²SCAN+rVV10. The polarisation by the tetragonal route, against spontaneous ones inferred from Y-doped HfO2 films: 12% off on 3 values (mark 20%). This met our marks. That polarisation, against √3 times the remanent one of (111) HfO2 films with Ce, Y or Zr: 2.1 times as large on 5 values (mark 20%); the changes are 46% off; 2 of 2 go the right way. This missed our marks. A remanent value counts only the part of a film that is polar and switches."], "agreement": {"margin": 0.3, "all methods": {"on_each_pair's_order": {"agree": 1, "disagree": 0}}, "r²SCAN against r²SCAN+rVV10": {"on_each_pair's_order": {"agree": 1, "disagree": 0}, "mean_difference": -4.45, "mean_absolute_difference_as_percent_of_the_mean_size": 10.3}, "PBEsol against r²SCAN+rVV10": {"on_each_pair's_order": {"agree": 1, "disagree": 0}, "mean_difference": 1.15, "mean_absolute_difference_as_percent_of_the_mean_size": 2.7}, "LDA against r²SCAN+rVV10": {"on_each_pair's_order": {"agree": 1, "disagree": 0}, "mean_difference": 5.3, "mean_absolute_difference_as_percent_of_the_mean_size": 12.3}}}, {"quantity": "the polarisation that reverses across the cation planes, in μC/cm²", "methods_and_checks": ["DFT, from structures that the learned potential PET-MAD proposed. Each semilocal functional has its own relaxations, and any other method is a single point on those of r²SCAN+rVV10. A film is a bulk cell, strained from its own composition's stress-free polar phase. The nearest checks against measurements follow, for r²SCAN+rVV10. The polarisation by the tetragonal route, against spontaneous ones inferred from Y-doped HfO2 films: 12% off on 3 values (mark 20%). This met our marks. That polarisation, against √3 times the remanent one of (111) HfO2 films with Ce, Y or Zr: 2.1 times as large on 5 values (mark 20%); the changes are 46% off; 2 of 2 go the right way. This missed our marks. A remanent value counts only the part of a film that is polar and switches."], "agreement": {"margin": 0.3, "all methods": {"on_each_pair's_order": {"agree": 1, "disagree": 0}}, "r²SCAN against r²SCAN+rVV10": {"on_each_pair's_order": {"agree": 1, "disagree": 0}, "mean_difference": 3.65, "mean_absolute_difference_as_percent_of_the_mean_size": 5.1}, "PBEsol against r²SCAN+rVV10": {"on_each_pair's_order": {"agree": 1, "disagree": 0}, "mean_difference": -0.6, "mean_absolute_difference_as_percent_of_the_mean_size": 0.8}, "LDA against r²SCAN+rVV10": {"on_each_pair's_order": {"agree": 1, "disagree": 0}, "mean_difference": -2.9, "mean_absolute_difference_as_percent_of_the_mean_size": 4.1}}}]}